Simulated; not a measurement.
{"series": "Core levels after adsorption of Sn(NMe2)4 on hydroxylated crystalline oxides", "what_changes": "the oxide", "about": "These values are gathered from the members' own records, and the series may have further members that aren't given here. A pair of members is compared in the methods that have both. The methods disagree on it if two put it in opposite orders, each by more than any stated margin, and it's otherwise too close to tell if one is within that margin. Signs are counted likewise. A percentage is null where the mean size is within the margin. Agreement between methods doesn't show that they're right.", "quantities": [{"quantity": "Sn 3d5/2 binding energy from the clean face's vacuum level, in eV", "methods_and_checks": ["Plane-wave PAW DFT in VASP 6.6.1, as the difference of total energies with and without a core hole, corrected on a surface for the hole's periodic images. Each functional takes the same structure, which r²SCAN+rVV10 in our DFT code relaxed, mostly from a learned potential's proposal. Each element's binding energies are tied to one measured line, so the functionals' agreement on their size shows little, and it's their changes between members that test them. The runs have a frozen core, and on our test molecules r²SCAN's 2p shifts of Al, Si, P and S were on average 6 to 7% larger than all-electron PySCF's, by up to 0.6 eV, and some metals' were off by as large a share or more. A small shift whose initial- and final-state parts nearly cancel can be off by a larger one. A member with unlike atoms of an element gives the sort that its note names. Unless the quantity names an element, that atom can be of another element from one member to the next, as the one that binds comes first. Outside metals each face has its own zero, its vacuum level, so a change of binding energy between faces includes that of their potentials, and spectra wouldn't show it as it stands. Members can differ in their site and coverage, and their own records have the known errors."], "members": [{"member": "α-cristobalite SiO₂(101) with 4.9 single silanols per nm²", "note": "3d5/2 of Sn in Sn(NMe2)4 (which has no bond to the surface), bonded to 4 N; its sort is unchecked against measurements", "r²SCAN": 492.76, "HSE06": 492.87, "PBEsol": 492.57}, {"member": "hydroxylated monoclinic ZrO₂(-111), with 4.5 bridging OH per nm²", "note": "3d5/2 of Sn in Sn(NMe2)4, bonded to 4 N, and to O of the surface; its sort is unchecked against measurements", "r²SCAN": 491.0, "HSE06": 491.12, "PBEsol": 490.78}, {"member": "hydroxylated monoclinic HfO₂(-111), with 2.3 terminal OH and 2.3 bridging OH per nm²", "note": "3d5/2 of Sn in Sn(NMe2)4, bonded to 4 N, and to O of the surface; its sort is unchecked against measurements", "r²SCAN": 491.24, "HSE06": 491.38, "PBEsol": 491.0}], "agreement": {"all methods": {"on_each_member's_sign": {"agree": 3, "disagree": 0}, "on_each_pair's_order": {"agree": 3, "disagree": 0}}, "HSE06 against r²SCAN": {"on_each_member's_sign": {"agree": 3, "disagree": 0}, "on_each_pair's_order": {"agree": 3, "disagree": 0}, "mean_difference": 0.123, "mean_absolute_difference_as_percent_of_the_mean_size": 0.0, "mean_absolute_difference_in_changes_between_members_as_percent_of_their_mean_size": 1.7}, "PBEsol against r²SCAN": {"on_each_member's_sign": {"agree": 3, "disagree": 0}, "on_each_pair's_order": {"agree": 3, "disagree": 0}, "mean_difference": -0.217, "mean_absolute_difference_as_percent_of_the_mean_size": 0.0, "mean_absolute_difference_in_changes_between_members_as_percent_of_their_mean_size": 2.8}}}, {"quantity": "shift from free Sn(NMe2)4's Sn bonded to 4 N, in eV", "methods_and_checks": ["Plane-wave PAW DFT in VASP 6.6.1, as the difference of total energies with and without a core hole, corrected on a surface for the hole's periodic images. Each functional takes the same structure, which r²SCAN+rVV10 in our DFT code relaxed, mostly from a learned potential's proposal. Each element's binding energies are tied to one measured line, so the functionals' agreement on their size shows little, and it's their changes between members that test them. The runs have a frozen core, and on our test molecules r²SCAN's 2p shifts of Al, Si, P and S were on average 6 to 7% larger than all-electron PySCF's, by up to 0.6 eV, and some metals' were off by as large a share or more. A small shift whose initial- and final-state parts nearly cancel can be off by a larger one. A member with unlike atoms of an element gives the sort that its note names. Unless the quantity names an element, that atom can be of another element from one member to the next, as the one that binds comes first. Outside metals each face has its own zero, its vacuum level, so a change of binding energy between faces includes that of their potentials, and spectra wouldn't show it as it stands. Members can differ in their site and coverage, and their own records have the known errors."], "members": [{"member": "α-cristobalite SiO₂(101) with 4.9 single silanols per nm²", "note": "3d5/2 of Sn in Sn(NMe2)4 (which has no bond to the surface), bonded to 4 N; counted from free Sn(NMe2)4's Sn bonded to 4 N; its sort is unchecked against measurements", "r²SCAN": 1.28, "HSE06": 1.28, "PBEsol": 1.24}, {"member": "hydroxylated monoclinic ZrO₂(-111), with 4.5 bridging OH per nm²", "note": "3d5/2 of Sn in Sn(NMe2)4, bonded to 4 N, and to O of the surface; counted from free Sn(NMe2)4's Sn bonded to 4 N; its sort is unchecked against measurements", "r²SCAN": -0.48, "HSE06": -0.46, "PBEsol": -0.55}, {"member": "hydroxylated monoclinic HfO₂(-111), with 2.3 terminal OH and 2.3 bridging OH per nm²", "note": "3d5/2 of Sn in Sn(NMe2)4, bonded to 4 N, and to O of the surface; counted from free Sn(NMe2)4's Sn bonded to 4 N; its sort is unchecked against measurements", "r²SCAN": -0.23, "HSE06": -0.2, "PBEsol": -0.33}], "agreement": {"all methods": {"on_each_member's_sign": {"agree": 3, "disagree": 0}, "on_each_pair's_order": {"agree": 3, "disagree": 0}}, "HSE06 against r²SCAN": {"on_each_member's_sign": {"agree": 3, "disagree": 0}, "on_each_pair's_order": {"agree": 3, "disagree": 0}, "mean_difference": 0.0167, "mean_absolute_difference_as_percent_of_the_mean_size": 2.5, "mean_absolute_difference_in_changes_between_members_as_percent_of_their_mean_size": 1.7}, "PBEsol against r²SCAN": {"on_each_member's_sign": {"agree": 3, "disagree": 0}, "on_each_pair's_order": {"agree": 3, "disagree": 0}, "mean_difference": -0.07, "mean_absolute_difference_as_percent_of_the_mean_size": 10.6, "mean_absolute_difference_in_changes_between_members_as_percent_of_their_mean_size": 3.4}}}, {"quantity": "N 1s binding energy from the clean face's vacuum level, in eV", "methods_and_checks": ["Plane-wave PAW DFT in VASP 6.6.1, as the difference of total energies with and without a core hole, corrected on a surface for the hole's periodic images. Each functional takes the same structure, which r²SCAN+rVV10 in our DFT code relaxed, mostly from a learned potential's proposal. Each element's binding energies are tied to one measured line, so the functionals' agreement on their size shows little, and it's their changes between members that test them. The runs have a frozen core, and on our test molecules r²SCAN's 2p shifts of Al, Si, P and S were on average 6 to 7% larger than all-electron PySCF's, by up to 0.6 eV, and some metals' were off by as large a share or more. A small shift whose initial- and final-state parts nearly cancel can be off by a larger one. A member with unlike atoms of an element gives the sort that its note names. Unless the quantity names an element, that atom can be of another element from one member to the next, as the one that binds comes first. Outside metals each face has its own zero, its vacuum level, so a change of binding energy between faces includes that of their potentials, and spectra wouldn't show it as it stands. Members can differ in their site and coverage, and their own records have the known errors."], "members": [{"member": "α-cristobalite SiO₂(101) with 4.9 single silanols per nm²", "note": "1s of N in Sn(NMe2)4 (which has no bond to the surface), bonded to 2 C and Sn; the mean of 1 at 404.26 and 3 at 404.56 in r²SCAN; its sort is unchecked against measurements", "r²SCAN": 404.49, "HSE06": 404.57, "PBEsol": 404.62}, {"member": "hydroxylated monoclinic ZrO₂(-111), with 4.5 bridging OH per nm²", "note": "1s of N in Sn(NMe2)4, bonded to 2 C and Sn, and to Zr of the surface; its sort is unchecked against measurements", "r²SCAN": 402.91, "HSE06": 403.02, "PBEsol": 403.05}, {"member": "hydroxylated monoclinic HfO₂(-111), with 2.3 terminal OH and 2.3 bridging OH per nm²", "note": "1s of N in Sn(NMe2)4, bonded to 2 C and Sn, and to Hf of the surface; its sort is unchecked against measurements", "r²SCAN": 403.2, "HSE06": 403.31, "PBEsol": 403.33}], "agreement": {"all methods": {"on_each_member's_sign": {"agree": 3, "disagree": 0}, "on_each_pair's_order": {"agree": 3, "disagree": 0}}, "HSE06 against r²SCAN": {"on_each_member's_sign": {"agree": 3, "disagree": 0}, "on_each_pair's_order": {"agree": 3, "disagree": 0}, "mean_absolute_difference_as_percent_of_the_mean_size": 0.0, "mean_absolute_difference_in_changes_between_members_as_percent_of_their_mean_size": 1.9}, "PBEsol against r²SCAN": {"on_each_member's_sign": {"agree": 3, "disagree": 0}, "on_each_pair's_order": {"agree": 3, "disagree": 0}, "mean_difference": 0.133, "mean_absolute_difference_as_percent_of_the_mean_size": 0.0, "mean_absolute_difference_in_changes_between_members_as_percent_of_their_mean_size": 0.6}}}, {"quantity": "shift from free Sn(NMe2)4's N bonded to 2 C and Sn, in eV", "methods_and_checks": ["Plane-wave PAW DFT in VASP 6.6.1, as the difference of total energies with and without a core hole, corrected on a surface for the hole's periodic images. Each functional takes the same structure, which r²SCAN+rVV10 in our DFT code relaxed, mostly from a learned potential's proposal. Each element's binding energies are tied to one measured line, so the functionals' agreement on their size shows little, and it's their changes between members that test them. The runs have a frozen core, and on our test molecules r²SCAN's 2p shifts of Al, Si, P and S were on average 6 to 7% larger than all-electron PySCF's, by up to 0.6 eV, and some metals' were off by as large a share or more. A small shift whose initial- and final-state parts nearly cancel can be off by a larger one. A member with unlike atoms of an element gives the sort that its note names. Unless the quantity names an element, that atom can be of another element from one member to the next, as the one that binds comes first. Outside metals each face has its own zero, its vacuum level, so a change of binding energy between faces includes that of their potentials, and spectra wouldn't show it as it stands. Members can differ in their site and coverage, and their own records have the known errors."], "members": [{"member": "α-cristobalite SiO₂(101) with 4.9 single silanols per nm²", "note": "1s of N in Sn(NMe2)4 (which has no bond to the surface), bonded to 2 C and Sn; the mean of 1 at 0.88 and 3 at 1.18 in r²SCAN; counted from free Sn(NMe2)4's N bonded to 2 C and Sn; its sort is unchecked against measurements", "r²SCAN": 1.11, "HSE06": 1.13, "PBEsol": 1.07}, {"member": "hydroxylated monoclinic ZrO₂(-111), with 4.5 bridging OH per nm²", "note": "1s of N in Sn(NMe2)4, bonded to 2 C and Sn, and to Zr of the surface; counted from free Sn(NMe2)4's N bonded to 2 C and Sn; its sort is unchecked against measurements", "r²SCAN": -0.47, "HSE06": -0.42, "PBEsol": -0.49}, {"member": "hydroxylated monoclinic HfO₂(-111), with 2.3 terminal OH and 2.3 bridging OH per nm²", "note": "1s of N in Sn(NMe2)4, bonded to 2 C and Sn, and to Hf of the surface; counted from free Sn(NMe2)4's N bonded to 2 C and Sn; its sort is unchecked against measurements", "r²SCAN": -0.18, "HSE06": -0.14, "PBEsol": -0.21}], "agreement": {"all methods": {"on_each_member's_sign": {"agree": 3, "disagree": 0}, "on_each_pair's_order": {"agree": 3, "disagree": 0}}, "HSE06 against r²SCAN": {"on_each_member's_sign": {"agree": 3, "disagree": 0}, "on_each_pair's_order": {"agree": 3, "disagree": 0}, "mean_difference": 0.0367, "mean_absolute_difference_as_percent_of_the_mean_size": 6.2, "mean_absolute_difference_in_changes_between_members_as_percent_of_their_mean_size": 1.9}, "PBEsol against r²SCAN": {"on_each_member's_sign": {"agree": 3, "disagree": 0}, "on_each_pair's_order": {"agree": 3, "disagree": 0}, "mean_difference": -0.03, "mean_absolute_difference_as_percent_of_the_mean_size": 5.1, "mean_absolute_difference_in_changes_between_members_as_percent_of_their_mean_size": 1.3}}}, {"quantity": "C 1s binding energy from the clean face's vacuum level, in eV", "methods_and_checks": ["Plane-wave PAW DFT in VASP 6.6.1, as the difference of total energies with and without a core hole, corrected on a surface for the hole's periodic images. Each functional takes the same structure, which r²SCAN+rVV10 in our DFT code relaxed, mostly from a learned potential's proposal. Each element's binding energies are tied to one measured line, so the functionals' agreement on their size shows little, and it's their changes between members that test them. The runs have a frozen core, and on our test molecules r²SCAN's 2p shifts of Al, Si, P and S were on average 6 to 7% larger than all-electron PySCF's, by up to 0.6 eV, and some metals' were off by as large a share or more. A small shift whose initial- and final-state parts nearly cancel can be off by a larger one. A member with unlike atoms of an element gives the sort that its note names. Unless the quantity names an element, that atom can be of another element from one member to the next, as the one that binds comes first. Outside metals each face has its own zero, its vacuum level, so a change of binding energy between faces includes that of their potentials, and spectra wouldn't show it as it stands. Members can differ in their site and coverage, and their own records have the known errors."], "members": [{"member": "α-cristobalite SiO₂(101) with 4.9 single silanols per nm²", "note": "1s of C in Sn(NMe2)4 (which has no bond to the surface), bonded to 3 H and N; its sort is unchecked against measurements", "r²SCAN": 291.69, "HSE06": 291.71, "PBEsol": 291.64}, {"member": "hydroxylated monoclinic ZrO₂(-111), with 4.5 bridging OH per nm²", "note": "1s of C in Sn(NMe2)4, bonded to 3 H and N; its sort is unchecked against measurements", "r²SCAN": 289.77, "HSE06": 289.8, "PBEsol": 289.73}, {"member": "hydroxylated monoclinic HfO₂(-111), with 2.3 terminal OH and 2.3 bridging OH per nm²", "note": "1s of C in Sn(NMe2)4, bonded to 3 H and N; its sort is unchecked against measurements", "r²SCAN": 290.4, "HSE06": 290.44, "PBEsol": 290.38}], "agreement": {"all methods": {"on_each_member's_sign": {"agree": 3, "disagree": 0}, "on_each_pair's_order": {"agree": 3, "disagree": 0}}, "HSE06 against r²SCAN": {"on_each_member's_sign": {"agree": 3, "disagree": 0}, "on_each_pair's_order": {"agree": 3, "disagree": 0}, "mean_difference": 0.03, "mean_absolute_difference_as_percent_of_the_mean_size": 0.0, "mean_absolute_difference_in_changes_between_members_as_percent_of_their_mean_size": 1.0}, "PBEsol against r²SCAN": {"on_each_member's_sign": {"agree": 3, "disagree": 0}, "on_each_pair's_order": {"agree": 3, "disagree": 0}, "mean_difference": -0.0367, "mean_absolute_difference_as_percent_of_the_mean_size": 0.0, "mean_absolute_difference_in_changes_between_members_as_percent_of_their_mean_size": 1.6}}}, {"quantity": "shift from free Sn(NMe2)4's C bonded to 3 H and N, in eV", "methods_and_checks": ["Plane-wave PAW DFT in VASP 6.6.1, as the difference of total energies with and without a core hole, corrected on a surface for the hole's periodic images. Each functional takes the same structure, which r²SCAN+rVV10 in our DFT code relaxed, mostly from a learned potential's proposal. Each element's binding energies are tied to one measured line, so the functionals' agreement on their size shows little, and it's their changes between members that test them. The runs have a frozen core, and on our test molecules r²SCAN's 2p shifts of Al, Si, P and S were on average 6 to 7% larger than all-electron PySCF's, by up to 0.6 eV, and some metals' were off by as large a share or more. A small shift whose initial- and final-state parts nearly cancel can be off by a larger one. A member with unlike atoms of an element gives the sort that its note names. Unless the quantity names an element, that atom can be of another element from one member to the next, as the one that binds comes first. Outside metals each face has its own zero, its vacuum level, so a change of binding energy between faces includes that of their potentials, and spectra wouldn't show it as it stands. Members can differ in their site and coverage, and their own records have the known errors."], "members": [{"member": "α-cristobalite SiO₂(101) with 4.9 single silanols per nm²", "note": "1s of C in Sn(NMe2)4 (which has no bond to the surface), bonded to 3 H and N; counted from free Sn(NMe2)4's C bonded to 3 H and N; its sort is unchecked against measurements", "r²SCAN": 0.72, "HSE06": 0.73, "PBEsol": 0.7}, {"member": "hydroxylated monoclinic ZrO₂(-111), with 4.5 bridging OH per nm²", "note": "1s of C in Sn(NMe2)4, bonded to 3 H and N; counted from free Sn(NMe2)4's C bonded to 3 H and N; its sort is unchecked against measurements", "r²SCAN": -1.2, "HSE06": -1.18, "PBEsol": -1.21}, {"member": "hydroxylated monoclinic HfO₂(-111), with 2.3 terminal OH and 2.3 bridging OH per nm²", "note": "1s of C in Sn(NMe2)4, bonded to 3 H and N; counted from free Sn(NMe2)4's C bonded to 3 H and N; its sort is unchecked against measurements", "r²SCAN": -0.57, "HSE06": -0.55, "PBEsol": -0.57}], "agreement": {"all methods": {"on_each_member's_sign": {"agree": 3, "disagree": 0}, "on_each_pair's_order": {"agree": 3, "disagree": 0}}, "HSE06 against r²SCAN": {"on_each_member's_sign": {"agree": 3, "disagree": 0}, "on_each_pair's_order": {"agree": 3, "disagree": 0}, "mean_difference": 0.0167, "mean_absolute_difference_as_percent_of_the_mean_size": 2.0, "mean_absolute_difference_in_changes_between_members_as_percent_of_their_mean_size": 0.5}, "PBEsol against r²SCAN": {"on_each_member's_sign": {"agree": 3, "disagree": 0}, "on_each_pair's_order": {"agree": 3, "disagree": 0}, "mean_difference": -0.01, "mean_absolute_difference_as_percent_of_the_mean_size": 1.2, "mean_absolute_difference_in_changes_between_members_as_percent_of_their_mean_size": 1.0}}}, {"quantity": "shift from the substrate's own line, of a surface atom that the species has changed, in eV", "methods_and_checks": ["Plane-wave PAW DFT in VASP 6.6.1, as the difference of total energies with and without a core hole, corrected on a surface for the hole's periodic images. Each functional takes the same structure, which r²SCAN+rVV10 in our DFT code relaxed, mostly from a learned potential's proposal. Each element's binding energies are tied to one measured line, so the functionals' agreement on their size shows little, and it's their changes between members that test them. The runs have a frozen core, and on our test molecules r²SCAN's 2p shifts of Al, Si, P and S were on average 6 to 7% larger than all-electron PySCF's, by up to 0.6 eV, and some metals' were off by as large a share or more. A small shift whose initial- and final-state parts nearly cancel can be off by a larger one. A member with unlike atoms of an element gives the sort that its note names. Unless the quantity names an element, that atom can be of another element from one member to the next, as the one that binds comes first. Outside metals each face has its own zero, its vacuum level, so a change of binding energy between faces includes that of their potentials, and spectra wouldn't show it as it stands. Members can differ in their site and coverage, and their own records have the known errors."], "members": [{"member": "hydroxylated monoclinic ZrO₂(-111), with 4.5 bridging OH per nm²", "note": "3d5/2 of surface Zr bonded to 6 O, and to N of the species; its own record has a doubt; its sort is unchecked against measurements. Its energy was slow to settle, probably as electrons drifted into a level that the hole pulls down, so every functional's value may include some or all of that transfer.", "HSE06": -0.05, "PBEsol": -0.09}, {"member": "hydroxylated monoclinic HfO₂(-111), with 2.3 terminal OH and 2.3 bridging OH per nm²", "note": "4f7/2 of surface Hf bonded to 6 O, and to N of the species; its sort is unchecked against measurements", "r²SCAN": -0.03, "HSE06": -0.01, "PBEsol": -0.04}]}]}